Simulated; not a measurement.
{"formula": "Bi2Co2O7", "space_group": "Fd-3m", "property": "electric field gradients and quadrupole couplings", "method": {"name": "r²SCAN+U (U = 2.3 eV on Co)", "program": "dft", "known_error": "In our tests on 74 crystals, none a known magnet or with a U, 83 quadrupole couplings lay typically 10% from the measured ones, but small ones can be far off, and in four salts with nearly degenerate d orbitals Fe's Mössbauer splittings were mostly 1.6 to 3 times too large."}, "notes": ["The gradients are for atoms at rest. Vzz is the tensor's principal value of largest size. A coupling is the size of eQVzz/h, for the isotope's tabulated quadrupole moment Q (Stone, IAEA, INDC(NDS)-0833, 2021, and for Bi arXiv:2503.19488). A site's number counts its element's sites in the structure's order. The gradients are calculated with harder PAW data than usual, which can change the gradients at elements other than Bi by about a tenth.", "Spin–orbit coupling is left out, which can move the gradients at and beside Bi. In our tests it moved some heavy elements' by next to nothing, and Bi's in Bi₂Se₃ by over half.", "The gradients are those of the magnetic state, whose order, uneven filling of the orbitals or slight distortion can give a site a gradient or an asymmetry that the structure's symmetry forbids. Where it makes a site's atoms differ, the largest is given. An NQR line leaves out the hyperfine field of that order, which would split it.", "The remaining notes are on the crystal's structure and ground state.", "r²SCAN+U can choose the wrong magnetic order, or give one to a crystal that really has none."], "caution": "Some of these results are doubtful; see the notes after them.", "values": {"sites": {"Bi": {"Vzz_1e21_V_per_m2": -3.24, "asymmetry": 0.0, "Vzz_axis": "along ⟨111⟩ (towards a neighbouring O)", "isotope": "209Bi", "quadrupole_coupling_size_MHz": 33.1, "highest_NQR_line_MHz": 5.51}, "Co": {"Vzz_1e21_V_per_m2": -1.05, "asymmetry": 0.0, "isotope": "59Co", "quadrupole_coupling_size_MHz": 10.6, "highest_NQR_line_MHz": 2.28}, "O1": {"Vzz_1e21_V_per_m2": 0.0}, "O2": {"Vzz_1e21_V_per_m2": -4.4, "asymmetry": 0.8, "isotope": "17O", "quadrupole_coupling_size_MHz": 2.73, "highest_NQR_line_MHz": 0.745}}}, "structure": {"origin_choice": 2, "cell": {"a": 9.952}, "sites": [["Bi", "16c", 0, 0, 0], ["Co", "16d", 0.5, 0.5, 0.5], ["O", "8a", 0.125, 0.125, 0.125], ["O", "48f", 0.4239, 0.125, 0.125]], "relaxed_in": "r²SCAN+U (U = 2.3 eV on Co)", "starting_structure": "a guess, made by putting other elements into another crystal's structure, and relaxing or resizing it with learned potentials"}, "ground_state": {"method": "r²SCAN+U", "program": "dft", "energy_above_hull_meV_per_atom": 154, "magnetic_order": "ferromagnetic"}, "notes_on_the_results": {"notes": ["Among the atoms of Bi, Vzz lies along 4 different directions.", "By Löwdin's projections, Bi's p orbital along the axis of Vzz holds 0.51 electrons, and the two across it 0.56 each on average. These counts move charge from anions to cations, so they compare only between sites with like neighbours, and to about 0.03 electron. In our tests an imbalance of under 0.2 electron followed the gradient poorly.", "At Co and O2, a coarser mesh of k-points may change the gradient by up to a quarter, or by 0.04 × 10²¹ V/m² where it is small.", "Where the asymmetry is near 1, Vzz's sign and axis say little.", "The remaining notes are on the crystal's structure and ground state.", "The crystal comes out as a metal with its U, which suits insulators: a U favours moments, and an order of charges or orbitals that would open a gap can be missed."]}, "run_times": {"this_property": ["r²SCAN+U single point with electric field gradients, 2 runs (22 atoms, spin-polarised, 800 eV cutoff): 36 s (7×7×7 k-mesh) and 61 s (9×9×9 k-mesh) on 16 vCPUs (AMD EPYC).", "r²SCAN+U single point (22 atoms, 7×7×7 k-mesh, spin-polarised): 28 s on 16 vCPUs (AMD EPYC).", "Together these used 33 vCPU-minutes."]}}